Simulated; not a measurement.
{"formula": "Mg5InGa6", "space_group": "Immm", "property": "relaxed structure and formation energy", "method": {"name": "r²SCAN", "program": "dft", "known_error": "On alloys and other crystals with few anions or none in our tests, it missed measured formation enthalpies by 0.05 eV per atom and volumes by 1.5% on average. Its competing phases and elements may have used any of our builds. Put on one zero, their energies agreed within 0.13 meV per atom in nine of ten, but about one magnetic run in fifty ended in another state."}, "notes": ["A learned potential took the relaxation's first steps, and DFT finished it. No distortion of lower symmetry was looked for, except any that an order of spins or orbitals brings, so the crystal may be unstable against one.", "The hull is built from a list of measured and predicted phases of these elements, in the same method. Most of those were relaxed by a learned potential and then loosely by DFT, which in a few left the potential's cell as it was.", "The states at the Fermi level are averaged over about 0.1 eV.", "A label such as Mg1 counts that element's sites, in the structure's order.", "The formation energy is relative to hcp Mg, tetragonal In and α-Ga.", "Our list of phases has no other structure of this formula, so none was compared."], "values": {"formation_energy_eV_per_atom": -0.084, "energy_above_hull_meV_per_atom": 76, "cohesive_energy_eV_per_atom": 2.42, "band_gap_eV": 0.0, "states_at_fermi_level_per_eV_per_atom": 0.34, "unenhanced_sommerfeld_coefficient_mJ_per_K2_per_mol_of_atoms": 0.81, "density_g_per_cm3": 4.77, "volume_Å3_per_atom": 18.98, "magnetic_order": "none", "dimensions_of_bonding": 3, "is_polar": false, "nearest_neighbours_Å": {"Mg–Ga": 2.91, "Mg–In": 2.99}, "neighbours": {"Mg1": "8 Ga (4 at 2.91 and 4 at 3.01 Å) and 4 Mg at 3.05 Å [cuboctahedron]", "Mg2": "8 Ga (2 at 2.95 and 6 at 3.00 Å), 2 In at 2.99 Å and 2 Mg at 3.05 Å [cuboctahedron]", "Mg3": "8 Ga (4 at 2.94 and 4 at 2.95 Å) and 4 Mg at 3.05 Å [cuboctahedron]", "In": "4 Mg at 2.99 Å and 8 Ga (4 at 3.02 and 4 at 3.07 Å) [cuboctahedron]", "Ga1": "6 Mg (2 at 2.91, 2 at 2.95 and 2 at 3.00 Å), 2 In at 3.02 Å and 4 Ga at 3.08 Å [cuboctahedron]", "Ga2": "7 Mg at 2.94 to 3.01 Å, 4 Ga (2 at 2.94 and 2 at 3.08 Å) and 1 In at 3.07 Å [cuboctahedron]"}, "lowest_mixture_of_other_formulas": [{"formula": "MgGa", "space_group": "Cmcm", "share_of_atoms": 0.5, "formation_energy_eV_per_atom": -0.173, "structure_is_by_analogy": true}, {"formula": "MgGa2", "space_group": "P6_3/mmc", "share_of_atoms": 0.25, "formation_energy_eV_per_atom": -0.149, "structure_is_from": "the Materials Project"}, {"formula": "MgInGa", "space_group": "F-43m", "share_of_atoms": 0.25, "formation_energy_eV_per_atom": -0.144, "structure_is_from": "Alexandria"}], "energy_above_that_mixture_meV_per_atom": 76}, "structure": {"cell": {"a": 4.257, "b": 8.266, "c": 12.946}, "sites": [["Mg", "2a", 0, 0, 0], ["Mg", "4i", 0, 0, 0.3379], ["Mg", "4j", 0.5, 0, 0.1686], ["In", "2d", 0.5, 0, 0.5], ["Ga", "4h", 0, 0.2598, 0.5], ["Ga", "8l", 0, 0.2445, 0.1718]], "relaxed_in": "r²SCAN", "before_relaxation": {"source": "a calculated one from the Alexandria database", "space_group": "Immm", "cell": {"a": 4.387, "b": 8.335, "c": 12.973}, "sites": [["Mg", "2a", 0, 0, 0], ["Mg", "4i", 0, 0, 0.338], ["Mg", "4j", 0.5, 0, 0.1693], ["In", "2d", 0.5, 0, 0.5], ["Ga", "4h", 0, 0.2617, 0.5], ["Ga", "8l", 0, 0.2437, 0.1715]]}}, "notes_on_the_results": {"notes": ["No moments survive from a start with parallel spins."]}, "run_times": {"relaxation_and_ground_state": ["The learned potential PET-MAD, first guess at the structure, which DFT may not use (12 atoms): 10 s on 4 vCPUs (AMD EPYC).", "r²SCAN single point, 3 runs (12 atoms): from 10 s (135 k-points, light settings) to 18 s (135 k-points, spin-polarised, light settings) on 4 vCPUs (AMD EPYC), summing to 44 s.", "r²SCAN single point (12 atoms, 400 k-points): 9 s on 16 vCPUs (AMD EPYC).", "r²SCAN relaxation, 2 runs (12 atoms, 5 steps): 11 s (189 k-points) and 18 s (400 k-points) on 16 vCPUs (AMD EPYC).", "r²SCAN single point with band energies (12 atoms, 189 k-points, bands at 193 k-points): 15 s on 16 vCPUs (AMD EPYC).", "Together these used 18 vCPU-minutes."]}}